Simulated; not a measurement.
{"formula": "Rb2ThI4Br2", "space_group": "C2/m", "property": "electric field gradients and quadrupole couplings", "method": {"name": "r²SCAN+rVV10", "program": "dft", "known_error": "In our tests on 74 crystals, 83 quadrupole couplings of various elements lay typically 10% from the measured ones, and within 25% four times in five, though small ones can be far off."}, "notes": ["The gradients are for atoms at rest. Vzz is the tensor's principal value of largest size. A coupling is the size of eQVzz/h, for the isotope's tabulated quadrupole moment Q (Stone, IAEA, INDC(NDS)-0833, 2021).", "Spin–orbit coupling is left out, which can move the gradients at and beside Th and I. In our tests it moved some heavy elements' by next to nothing, and Bi's in Bi₂Se₃ by over half.", "We haven't compared a gradient at Th with measurement, so the known error doesn't cover it.", "The remaining notes are on the crystal's structure and ground state.", "The gap of a halide in r²SCAN+rVV10 is typically 25 to 35% too narrow, by our tests.", "With spin–orbit coupling a gap in r²SCAN+rVV10 is usually too narrow, so it needn't be nearer the real one than the gap without."], "caution": "Some of these results are doubtful; see the notes after them.", "structure": {"cell": {"a": 13.784, "b": 8.373, "c": 8.479, "beta": 128.48}, "sites": [["Rb", "4i", 0.2487, 0, 0.7714], ["Th", "2a", 0, 0, 0], ["I", "8j", 0.0408, 0.2571, 0.2947], ["Br", "4i", 0.2541, 0, 0.184]], "relaxed_in": "r²SCAN+rVV10", "starting_structure": "a calculated one from the Alexandria database"}, "values": {"sites": {"Rb": {"Vzz_1e21_V_per_m2": -1.98, "asymmetry": 0.07, "isotope": "87Rb", "quadrupole_coupling_size_MHz": 6.41, "highest_NQR_line_MHz": 3.21}, "Th": {"Vzz_1e21_V_per_m2": -15.8, "asymmetry": 0.24, "isotope": "229Th", "quadrupole_coupling_size_MHz": 1189, "highest_NQR_line_MHz": 352}, "I": {"Vzz_1e21_V_per_m2": -5.83, "asymmetry": 0.99, "isotope": "127I", "quadrupole_coupling_size_MHz": 96.9, "highest_NQR_line_MHz": 25.7}, "Br": {"Vzz_1e21_V_per_m2": 2.86, "asymmetry": 0.65, "Vzz_axis": "towards a neighbouring Th", "isotope": "79Br", "quadrupole_coupling_size_MHz": 21.3, "highest_NQR_line_MHz": 11.4}}}, "ground_state": {"method": "r²SCAN+rVV10", "program": "dft", "energy_above_hull_meV_per_atom": 15, "magnetic_order": "none"}, "notes_on_the_results": {"notes": ["By Löwdin's projections, Br's p orbital along the axis of Vzz holds 1.74 electrons, and the two across it 1.84 each on average. These counts move charge from anions to cations, so they compare only between sites with like neighbours, and to about 0.03 electron. In our tests an imbalance of under 0.2 electron followed the gradient poorly.", "Where the asymmetry is near 1, Vzz's sign and axis say little."]}, "run_times": {"this_property": ["r²SCAN+rVV10 single point with electric field gradients (9 atoms, 5×5×5 k-mesh): 15 s on 16 vCPUs (Intel Xeon).", "r²SCAN+rVV10 single point (9 atoms, 5×5×5 k-mesh): 16 s on 16 vCPUs (Intel Xeon).", "Together these used 8.3 vCPU-minutes."]}}